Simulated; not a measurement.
{"formula": "Ba5Sr4", "space_group": "I4/mmm", "property": "orbital make-up of the electronic states", "method": {"name": "r²SCAN, with Löwdin's projections of the states", "program": "our DFT code", "known_error": "In our tests on 61 crystals, our DFT code and VASP agreed within 0.05 eV on a centre and 1 point on a share nine times in ten, but another choice of orbitals often changes a share by 10 to 60% of itself, and typically moves a centre by 0.1 eV, or by 0.3 for an early metal's d and 0.7 for a metal's p."}, "notes": ["Our DFT code projects the states on free atoms' orbitals, made orthogonal by Löwdin's method, and our own script averages over energy, so counts and shares are approximate.", "A shell's centre is the mean energy of the middle 80% of its filled states, over all its element's atoms, and its marks are the means around their 10% and 90% points. Its count includes its share of the bonds, so a formally empty shell has one too.", "Energies are from the Fermi level, and states are counted down to −17 eV. A shell may have gaps between its marks, so its centre is a mean and needn't be a level. Weight in a distant band can pull a mark far out, and the centre too.", "Densities of states are of both spins, and are converged to about 5%, except beside narrow peaks and in dips. Those at the Fermi level are averaged over about 0.1 eV, so beside a steep edge they take in its tail.", "The rest of the states lies in shells that aren't named, such as most elements' outer s, or in no orbital, as between the atoms. Most metals' empty p shells aren't projected on, so their neighbours' counts and shares take in part of that weight.", "The empty d shells of Ba and Sr are projected on for the shares, and not for the counts.", "The d shells of Ba and Sr are wide enough to take in part of the neighbours' states, so their weight at the Fermi level can be too high.", "These states are calculated without spin–orbit coupling, which would split Ba 5p."], "caution": "The crystal's structure or ground state is in some doubt; see the notes after the results.", "structure": {"cell": {"a": 12.873, "c": 6.781}, "sites": [["Ba", "2a", 0, 0, 0], ["Ba", "8i", 0.3303, 0, 0], ["Sr", "8h", 0.3357, 0.3357, 0]], "relaxed_in": "r²SCAN", "starting_structure": "a calculated one from the Alexandria database"}, "values": {"filled_shells": {"Ba 5p": {"electrons_per_atom": 6.0, "centre_eV": -14.69, "lower_mark_eV": -14.8, "upper_mark_eV": -14.5}}, "states_at_the_fermi_level_per_eV_per_atom": 1.01, "mean_states_per_eV_per_atom_in_ranges_from_the_fermi_level": {"−1.5 to 0 eV": 0.98, "−0.3 to 0 eV": 1.32, "0 to 0.3 eV": 1.11, "0 to 1.5 eV": 1.82}, "shares_at_the_fermi_level_percent": {"Ba 5d": 48, "Sr 4d": 31, "the rest": 22}, "states_at_the_fermi_level_per_eV_per_atom_of_its_element": {"Ba 5d": 0.87, "Sr 4d": 0.7}}, "ground_state": {"method": "r²SCAN", "program": "our DFT code", "energy_above_hull_meV_per_atom": 25, "magnetic_order": "ferromagnetic", "kind_of_order_is_decided_in_this_method": false}, "notes_on_the_results": {"notes": ["Within 1.5 eV of the Fermi level the density of states, per eV and atom and averaged over about 0.1 eV, is highest (2.24) at +0.90 eV. Within 1.5 eV of the Fermi level it is lowest (0.62) at the lower end of that range.", "The remaining notes are on the crystal's structure and ground state.", "Another structure of this formula, one from Alexandria in space group I4/mmm too but with its atoms arranged differently, lies 22 meV per atom below the crystal.", "The magnetic order is undecided, since a rougher run with opposed spins, which are slight within the atomic spheres, ended near or below parallel spins and wasn't followed up. DFT often gives a metal weak moments that the real one lacks, so this one's may not be real."]}, "run_times": {"this_property": ["Our DFT code, r²SCAN single point with density of states, 8 runs (9 atoms, 11×11×11 k-mesh for the density of states, spin-polarised): from 4.3 min (6×6×6 k-mesh) to 27 min (9×9×9 k-mesh) on 16 vCPUs (Intel Xeon), summing to 86 min.", "Of these, the runs added for the analysis of the shells (methods run: r²SCAN) used 11 vCPU-hours.", "Of these, the runs added for the analysis of the Fermi level (methods run: r²SCAN) used 12 vCPU-hours.", "A calculation may also rest on runs that weren't added for it."]}}